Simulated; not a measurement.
{"formula": "LaNiRhSi2", "space_group": "I-4m2", "property": "plasma frequency and Fermi velocity", "method": {"name": "r²SCAN", "program": "The DFT code and BoltzTraP2 26.3.1", "known_error": "In our tests on 28 metals, its plasma frequencies missed the measured ones by 13% in the median and were mostly too high, most of all in the magnets Fe and FeSn, at 1.7 and 2.6 times the measured."}, "notes": ["BoltzTraP2 interpolated the bands from 264 irreducible k-points. The sums over the Fermi surface are at 300 K, without spin–orbit coupling. The plasma frequency is Drude's, unscreened. All electrons are taken to have one mean free path λ, which isn't calculated. Correlations that make electrons heavier are left out.", "These are the figures of the magnetic order that is given, and can change much with that order."], "caution": "The crystal's structure or ground state is in some doubt; see the notes after the results.", "structure": {"cell": {"a": 4.104, "c": 10.109}, "sites": [["La", "2a", 0, 0, 0], ["Ni", "2c", 0, 0.5, 0.25], ["Rh", "2d", 0, 0.5, 0.75], ["Si", "4e", 0, 0, 0.3702]], "relaxed_in": "r²SCAN", "starting_structure": "a calculated one from the Open Quantum Materials Database"}, "values": {"plasma_frequency_eV": 4.27, "rms_fermi_velocity_1e5_m_per_s": 4.71, "resistivity_times_mean_free_path_1e-16_ohm_m2": 13.8, "lowest_plasma_frequency_eV": 3.77, "highest_plasma_frequency_eV": 5.13, "resistivity_times_mean_free_path_along_best_axis_1e-16_ohm_m2": 10.7, "resistivity_times_mean_free_path_along_worst_axis_1e-16_ohm_m2": 16.2, "spin_polarisation_of_current_percent": 25}, "ground_state": {"method": "r²SCAN", "program": "dft", "energy_above_hull_meV_per_atom": 66, "magnetic_order": "ferromagnetic"}, "notes_on_the_results": {"notes": ["The plasma frequency is 3.77 eV in the ab plane and 5.13 along c, with a root mean square of 4.27.", "The resistivity times λ is 16.2 × 10⁻¹⁶ Ω m² in the ab plane and 10.7 along c, with a harmonic mean of 13.8.", "The mean plasma frequency is 3.38 eV for the majority spin and 2.61 eV for the minority spin, which add in squares. In these sums the two spins have 0.29 and 0.25 states per eV and atom, with root-mean-square velocities of 5.07 and 4.25 × 10⁵ m/s. With one relaxation time, the current's spin polarisation is 25%, in favour of the majority spin.", "The remaining notes are on the crystal's structure and ground state.", "The crystal lies 66 meV per atom above another structure of this formula, one built by analogy with a form of LaNiRhSn₂, in space group P4/nmm.", "DFT often gives a metal weak moments that the real one lacks, so this one's may not be real."]}, "run_times": {"this_property": ["r²SCAN single point with band energies (5 atoms, 1,152 k-points, bands at 89 k-points, spin-polarised): 39 s on 4 vCPUs (Intel Xeon).", "r²SCAN single point with band energies, 2 runs (5 atoms, 1,152 k-points, spin-polarised): 12 s (bands at 264 k-points) and 43 s (bands at 320 k-points) on 16 vCPUs.", "BoltzTraP2, band interpolation and Boltzmann transport, 2 runs (5 atoms, 8 bands): 9 s (89 irreducible k-points) and 10 s (264 irreducible k-points) on 4 vCPUs (AMD EPYC).", "Together these used 19 vCPU-minutes."]}}